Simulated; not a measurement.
{"formula": "Ca2GaSn4", "space_group": "I4/mmm", "property": "relaxed structure and formation energy", "method": {"name": "r²SCAN", "program": "dft", "known_error": "On alloys and other crystals with few anions or none in our tests, it missed measured formation enthalpies by 0.05 eV per atom and volumes by 1.5% on average. Its competing phases and elements may have used any of our builds. Put on one zero, their energies agreed within 0.13 meV per atom in nine of ten, but about one magnetic run in fifty ended in another state."}, "notes": ["A learned potential took the relaxation's first steps, and DFT finished it. No distortion of lower symmetry was looked for, except any that an order of spins or orbitals brings, so the crystal may be unstable against one.", "The values with spin–orbit coupling rest on a further run, with no atom moved. All the others leave it out.", "The hull is built from a list of measured and predicted phases of these elements, in the same method. Most of those were relaxed by a learned potential and then loosely by DFT, which in a few left the potential's cell as it was.", "The states at the Fermi level are averaged over about 0.1 eV.", "The formation energy is relative to fcc Ca, α-Ga and grey Sn.", "Our list of phases has no other structure of this formula, so none was compared.", "r²SCAN puts grey tin, the reference for Sn, about 0.1 eV per atom too far below white tin, the metal (against the real difference in Mehl et al., arXiv:2010.07168). So a metal's formation energy can be about 0.1 eV too high for each Sn atom, as our fit to measured intermetallics also finds, with a wide scatter. That changes its energy above the hull only where elemental Sn is a competing phase."], "values": {"formation_energy_eV_per_atom": -0.35, "energy_above_hull_meV_per_atom": 140, "cohesive_energy_eV_per_atom": 3.21, "band_gap_eV": 0.0, "states_at_fermi_level_per_eV_per_atom": 0.52, "unenhanced_sommerfeld_coefficient_mJ_per_K2_per_mol_of_atoms": 1.21, "density_g_per_cm3": 5.38, "volume_Å3_per_atom": 27.56, "magnetic_order": "none", "formation_energy_with_spin_orbit_eV_per_atom": -0.351, "band_gap_with_spin_orbit_eV": 0.0, "states_at_fermi_level_with_spin_orbit_per_eV_per_atom": 0.51, "dimensions_of_bonding": 3, "is_polar": false, "nearest_neighbours_Å": {"Ca–Ga": 3.11, "Sn–Sn": 3.11}, "neighbours": {"Ca": "2 Ga at 3.11 Å and 8 Sn at 3.32 Å", "Ga": "4 Ca at 3.11 Å and 8 Sn at 3.32 Å [cuboctahedron]", "Sn": "4 Sn at 3.11 Å, 4 Ca at 3.32 Å and 2 Ga at 3.32 Å"}, "lowest_mixture_of_other_formulas": [{"formula": "CaSn2", "space_group": "R-3m", "share_of_atoms": 0.429, "formation_energy_eV_per_atom": -0.548, "structure_is_by_analogy": true}, {"formula": "CaGaSn", "space_group": "P6_3/mmc", "share_of_atoms": 0.429, "formation_energy_eV_per_atom": -0.595, "structure_is_from": "the Materials Project"}, {"formula": "Sn", "share_of_atoms": 0.143}], "energy_above_that_mixture_meV_per_atom": 140}, "structure": {"cell": {"a": 6.227, "c": 9.953}, "sites": [["Ca", "4c", 0, 0.5, 0], ["Ga", "2a", 0, 0, 0], ["Sn", "8f", 0.25, 0.25, 0.25]], "relaxed_in": "r²SCAN", "before_relaxation": {"source": "a calculated one from the Alexandria database", "space_group": "I4/mmm", "cell": {"a": 6.323, "c": 9.782}, "sites": [["Ca", "4c", 0, 0.5, 0], ["Ga", "2a", 0, 0, 0], ["Sn", "8f", 0.25, 0.25, 0.25]]}}, "notes_on_the_results": {"notes": ["No lower state came from starting with parallel or opposed spins."]}, "run_times": {"relaxation_and_ground_state": ["The learned potential PET-MAD, first guess at the structure, which DFT may not use (7 atoms): 13 s on 4 vCPUs (AMD EPYC).", "r²SCAN single point, 9 runs: from 6 s (7 atoms, 200 k-points, light settings) to 18 s (14 atoms, 100 k-points, spin-polarised, light settings) on 4 vCPUs (AMD EPYC), summing to 1.9 min.", "r²SCAN single point (14 atoms, 100 k-points, spin-polarised, light settings): 10 s on 16 vCPUs (AMD EPYC).", "r²SCAN relaxation (7 atoms, 200 k-points, 5 steps): 10 s on 4 vCPUs (AMD EPYC).", "r²SCAN single point with band energies (7 atoms, 245 k-points, bands at 114 k-points): 21 s on 4 vCPUs (AMD EPYC).", "r²SCAN single point with density of states (7 atoms, 5×5×5 k-mesh, 10×10×10 k-mesh for the density of states): 15 s on 4 vCPUs (AMD EPYC).", "r²SCAN+SOC single point with density of states (7 atoms, 5×5×5 k-mesh, 10×10×10 k-mesh for the density of states): 20 s on 16 vCPUs (AMD EPYC).", "Together these used 19 vCPU-minutes."]}}